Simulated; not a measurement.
{"formula": "FrY3F10", "space_group": "Fm-3m", "property": "band gap", "method": {"name": "HSE06, without phonons or spin–orbit coupling, but for the values that name the coupling", "program": "dft"}, "notes": ["The change that spin–orbit coupling makes to the gap is from HSE06 made self-consistent with it.", "The remaining notes are on the crystal's structure and ground state.", "Nearly all the compounds of Fr from which the hull is built are copies of like elements' compounds, so a missing competing phase is likelier than usual."], "structure": {"cell": {"a": 11.733}, "sites": [["Fr", "8c", 0.25, 0.25, 0.25], ["Y", "24e", 0.2598, 0, 0], ["F", "32f", 0.3924, 0.3924, 0.3924], ["F", "48h", 0, 0.1638, 0.1638]], "relaxed_in": "r²SCAN", "starting_structure": "a guess, made by putting other elements into another crystal's structure, with its cell estimated from like compounds, by learned potentials and a fit to DFT's volumes"}, "values": {"band_gap_eV": 9.14, "gap_type": "indirect", "valence_top_at": "W", "conduction_bottom_at": "Γ", "least_direct_gap_eV": 9.21, "least_direct_gap_at": "Γ", "band_gap_with_spin_orbit_eV": 8.43, "least_direct_gap_with_spin_orbit_eV": 8.5}, "ground_state": {"method": "r²SCAN", "program": "dft", "energy_above_hull_meV_per_atom": 0, "band_gap_eV": 7.83, "band_gap_with_spin_orbit_eV": 7.29, "magnetic_order": "none"}, "notes_on_the_results": {"on_the_method": {"known_error": "In our tests on 19 halides to which it gave over 6 eV, HSE06 was 2 eV narrower than the measured gap on average."}}, "run_times": {"this_property": ["HSE06 single point with band energies, 2 runs (28 atoms): 16 s (16 k-points, bands at 3 k-points) and 34 s (2×2×2 k-mesh, bands at 2 k-points) on 32 vCPUs (Intel Xeon).", "HSE06+SOC single point with band energies (28 atoms, 2×2×2 k-mesh, bands at 2 k-points): 4.0 min on 32 vCPUs (AMD EPYC).", "Together these used 2.6 vCPU-hours."]}}